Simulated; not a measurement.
{"formula": "Mn10Ge3Si3", "space_group": "P-62m", "property": "Bader charges", "method": {"name": "r²SCAN, with Bader's analysis of the density", "program": "our DFT code", "known_error": "In our tests on over 100 crystals, our DFT code's and VASP's mean charges of an element differed by 0.01 e in the median, and by about 0.3 e at most, in perchlorates, where our DFT code's match a calculation with all the electrons."}, "notes": ["Sites are numbered by element in the order of the structure's list, and are given only where an element's atoms differ by 0.05 e or more.", "A Bader charge is not an oxidation state: in a salt it's usually smaller, and in an alloy it also counts how the atoms share the space.", "Our own script averages the atoms' charges, and gives any maximum of the density on a bond between two like atoms of a non-metal or metalloid to those atoms.", "Electrons between the atoms, as in an electride, count as an atom's unless the density has a maximum there.", "The remaining notes are on the crystal's structure and ground state.", "r²SCAN can give a metal moments that are too large, or that the real one lacks, and can choose the wrong order.", "r²SCAN's large moments on Mn made several metals' volumes over 5% too large in our tests."], "values": {"mean_charges_e": {"Mn": 0.43, "Ge": -0.73, "Si": -0.7}, "charges_of_unlike_sites_e": {"Mn1": 0.52, "Mn2": 0.5, "Mn3": 0.31}, "mean_basin_volumes_Å3": {"Mn": 11.8, "Ge": 16.0, "Si": 15.5}}, "structure": {"cell": {"a": 7.067, "c": 4.914}, "sites": [["Mn", "3f", 0.2417, 0, 0], ["Mn", "3g", 0.7566, 0, 0.5], ["Mn", "4h", "1/3", "2/3", 0.2547], ["Ge", "3f", 0.6009, 0, 0], ["Si", "3g", 0.3961, 0, 0.5]], "relaxed_in": "r²SCAN", "starting_structure": "a calculated one from the Materials Project"}, "ground_state": {"method": "r²SCAN", "program": "our DFT code", "energy_above_hull_meV_per_atom": 13, "magnetic_order": "ferromagnetic"}, "run_times": {"this_property": ["Our DFT code, r²SCAN single point with Bader charges (16 atoms, 490 k-points, spin-polarised): 67 s on 16 vCPUs (AMD EPYC)."]}}